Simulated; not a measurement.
{"formula": "C10H8Br4CdN2", "space_group": "P2_1/c", "property": "band gap", "method": {"name": "HSE06, without phonons or spin–orbit coupling, but for the values that name the coupling", "program": "dft", "known_error": "In our tests on ten ionic halides to which it gave 4 to 6 eV, HSE06 was 1.1 to 2.6 eV narrower than the measured band gap."}, "notes": ["Coordinates of k are in the reciprocal axes of the conventional cell."], "values": {"band_gap_eV": 4.27, "gap_type": "indirect", "valence_top_at": "zone-boundary point k = (0, 0.5, 0.5)", "conduction_bottom_at": "zone-boundary point k = (0.5, 0, 0)", "least_direct_gap_eV": 4.56, "least_direct_gap_at": "Γ", "band_gap_with_spin_orbit_eV": 4.23}, "structure": {"cell": {"a": 3.908, "b": 14.681, "c": 11.835, "beta": 89.52}, "sites": [["N", "4e", 0.0057, 0.1578, 0.9517], ["H", "4e", -0.0077, 0.0868, 0.3708], ["H", "4e", 0.243, 0.7045, 0.2589], ["H", "4e", 0.2232, 0.632, 0.7011], ["H", "4e", 0.2356, 0.1958, 0.1011], ["Cd", "2a", 0, 0, 0], ["C", "4e", -0.0036, 0.1583, 0.3933], ["C", "4e", 0.1326, 0.7241, 0.1789], ["C", "4e", 0.1231, 0.685, 0.6471], ["C", "4e", 0.1308, 0.2205, 0.0223], ["C", "4e", 0.1296, 0.1876, 0.4953], ["Br", "4e", 0.3066, 0.1034, 0.6008], ["Br", "4e", 0.501, 0.5329, 0.3378]], "relaxed_in": "r²SCAN+rVV10", "starting_structure": "a measured one from the Crystallography Open Database"}, "ground_state": {"method": "r²SCAN+rVV10", "program": "dft", "energy_above_hull_meV_per_atom": 299, "band_gap_eV": 3.4, "magnetic_order": "none"}, "notes_on_the_results": {"notes": ["The gap with spin–orbit coupling is HSE06's, less the 0.04 eV that the coupling takes from the gap in r²SCAN on this structure."]}, "run_times": {"this_property": ["HSE06 single point with band energies (50 atoms, 10 k-points, bands at 8 k-points): 52 s on 32 vCPUs (AMD EPYC).", "r²SCAN single point (50 atoms, 12 k-points): 23 s on 4 vCPUs (AMD EPYC).", "r²SCAN single point (50 atoms, 56 k-points): 16 s on 16 vCPUs (AMD EPYC).", "r²SCAN single point with band energies, 3 runs (50 atoms, 12 k-points): from 9 s (bands at 10 k-points) to 25 s (bands at 58 k-points) on 16 vCPUs (AMD EPYC), summing to 51 s.", "r²SCAN+SOC single point with band energies (50 atoms, 12 k-points, with a search for the band edges over many further k-points): 46 s on 16 vCPUs (AMD EPYC).", "Together these used 59 vCPU-minutes.", "Of these, the runs added for a study of the band edges with spin–orbit coupling (methods run: r²SCAN, r²SCAN+SOC) used 32 vCPU-minutes.", "A calculation may also rest on runs that weren't added for it."]}}